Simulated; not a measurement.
{"formula": "Sr5In3", "space_group": "I4/mcm", "property": "electric field gradients and quadrupole couplings", "method": {"name": "r²SCAN", "program": "dft", "known_error": "These runs use the DFT code's usual PAW data, as the ground state did."}, "notes": ["The gradients are for atoms at rest. Vzz is the tensor's principal value of largest size. A coupling is the size of eQVzz/h, for the isotope's tabulated quadrupole moment Q (Stone, IAEA, INDC(NDS)-0833, 2021). A site's number counts its element's sites in the structure's order.", "Spin–orbit coupling is left out, which can move the gradients at and beside In. In our tests it moved some heavy elements' by next to nothing, and Bi's in Bi₂Se₃ by over half.", "The gradients are those of the magnetic state, whose order, uneven filling of the orbitals or slight distortion can give a site a gradient or an asymmetry that the structure's symmetry forbids. Where it makes a site's atoms differ, the largest is given. An NQR line leaves out the hyperfine field of that order, which would split it."], "caution": "Some of these results are doubtful; see the notes after them.", "structure": {"cell": {"a": 8.778, "c": 16.511}, "sites": [["Sr", "4c", 0, 0, 0], ["Sr", "16l", 0.1772, 0.6772, 0.1446], ["In", "4a", 0, 0, 0.25], ["In", "8h", 0.3865, 0.8865, 0]], "relaxed_in": "r²SCAN", "starting_structure": "a measured one from the Crystallography Open Database"}, "values": {"sites": {"Sr1": {"Vzz_1e21_V_per_m2": 3.12, "asymmetry": 0.0, "isotope": "87Sr", "quadrupole_coupling_size_MHz": 23.0, "highest_NQR_line_MHz": 3.84}, "Sr2": {"Vzz_1e21_V_per_m2": 2.15, "asymmetry": 0.42, "isotope": "87Sr", "quadrupole_coupling_size_MHz": 15.9, "highest_NQR_line_MHz": 2.61}, "In1": {"Vzz_1e21_V_per_m2": 2.04, "asymmetry": 0.0, "Vzz_axis": "along c", "isotope": "115In", "quadrupole_coupling_size_MHz": 38.1, "highest_NQR_line_MHz": 6.36}, "In2": {"Vzz_1e21_V_per_m2": -10.6, "asymmetry": 0.02, "Vzz_axis": "at right angles to c (towards a neighbouring In)", "isotope": "115In", "quadrupole_coupling_size_MHz": 198, "highest_NQR_line_MHz": 33.0}}}, "ground_state": {"method": "r²SCAN", "program": "dft", "energy_above_hull_meV_per_atom": 9, "magnetic_order": "ferromagnetic"}, "notes_on_the_results": {"notes": ["At In1, a coarser mesh of k-points changes the gradient by 6%.", "At Sr1 and Sr2, a coarser mesh of k-points may change the gradient by up to a quarter, or by 0.04 × 10²¹ V/m² where it is small.", "The remaining notes are on the crystal's structure and ground state.", "DFT often gives a metal weak moments that the real one lacks, so this one's may not be real."]}, "run_times": {"this_property": ["r²SCAN single point with electric field gradients (16 atoms, 288 k-points, spin-polarised): 36 s on 16 vCPUs (Intel Xeon).", "r²SCAN single point with electric field gradients on a coarser k-mesh as a check (16 atoms, 147 k-points, spin-polarised): 2.0 min on 4 vCPUs (Intel Xeon).", "Together these used 18 vCPU-minutes."]}}